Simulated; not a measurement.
{"formula": "Fe3RuRh12", "space_group": "P4/mmm", "property": "Bader charges", "method": {"name": "r²SCAN, with Bader's analysis of the density", "program": "our DFT code", "known_error": "In our tests on over 100 crystals, our DFT code's and VASP's mean charges of an element differed by 0.01 e in the median, and by about 0.3 e at most, in perchlorates, where our DFT code's match a calculation with all the electrons."}, "notes": ["Sites are numbered by element in the order of the structure's list, and are given only where an element's atoms differ by 0.05 e or more.", "A Bader charge is not an oxidation state: in a salt it's usually smaller, and in an alloy it also counts how the atoms share the space.", "Our own script averages the atoms' charges, and gives any maximum of the density on a bond between two like atoms of a non-metal or metalloid to those atoms.", "Electrons between the atoms, as in an electride, count as an atom's unless the density has a maximum there.", "The remaining notes are on the crystal's structure and ground state.", "r²SCAN puts the magnetic metals Cr, Fe and Co too low in energy beside many of their compounds, so one that has been made can seem unstable, most of all where that element is among its competing phases.", "r²SCAN can give a metal moments that are too large, or that the real one lacks, and can choose the wrong order."], "caution": "The crystal's structure or ground state is in some doubt; see the notes after the results.", "structure": {"cell": {"a": 3.781, "c": 15.142}, "sites": [["Fe", "1a", 0, 0, 0], ["Fe", "2g", 0, 0, 0.2467], ["Ru", "1b", 0, 0, 0.5], ["Rh", "1c", 0.5, 0.5, 0], ["Rh", "1d", 0.5, 0.5, 0.5], ["Rh", "2h", 0.5, 0.5, 0.2501], ["Rh", "4i", 0, 0.5, 0.1249], ["Rh", "4i", 0, 0.5, 0.3754]], "relaxed_in": "r²SCAN", "starting_structure": "a calculated one from the Alexandria database"}, "values": {"mean_charges_e": {"Fe": 0.78, "Ru": 0.25, "Rh": -0.21}, "charges_of_unlike_sites_e": {"Rh1": -0.26, "Rh2": -0.07, "Rh3": -0.26, "Rh4": -0.27, "Rh5": -0.16}, "mean_basin_volumes_Å3": {"Fe": 9.9, "Ru": 13.3, "Rh": 14.4}}, "ground_state": {"method": "r²SCAN", "program": "our DFT code", "energy_above_hull_meV_per_atom": 19, "magnetic_order": "ferrimagnetic", "kind_of_order_is_decided_in_this_method": false}, "notes_on_the_results": {"notes": ["The remaining notes are on the crystal's structure and ground state.", "The magnetic order is undecided, since most of the net moment is that of Fe spins, alone or in chains or layers, on which the other spins' couplings largely cancel, and no order was obtained that differs only in that these alternate."]}, "run_times": {"this_property": ["Our DFT code, r²SCAN single point with Bader charges (16 atoms, 1,296 k-points, spin-polarised): 3.7 min on 16 vCPUs (Intel Xeon)."]}}